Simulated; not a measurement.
{"material": "amorphous Zr₀.₉Hf₀.₁O₁.₇₁N₀.₁₉ on AlGaAs₂", "family": "amorphous insulators on silicon, germanium and other cubic channels", "design": {"channel": "AlGaAs2", "host": "Zr", "guest": "Hf", "share": 0.1, "nitrogen": 0.1}, "what": "one periodic stack of amorphous Zr₀.₉Hf₀.₁O₁.₇₁N₀.₁₉ and AlGaAs₂(001), with two interfaces", "formula": "Al24Ga24Hf4Zr40As40N10O85", "method": "A stack is periodic, with two abrupt interfaces on AlGaAs₂(001), and has no native oxide, interlayer, hydrogen or fixed charge. Both of the channel's faces end in Al and Ga. The insulator has just enough extra anions to take the electrons of the faces' cut bonds. The channel is an unstrained, ordered cell of eight atoms, and not a random alloy. The insulator was melted and quenched between the faces by the learned potential PET-MAD, with every mass set to 25 u, under restraints that keep the channel whole, its back bonds free of anions, the anions apart and the film unpolarised. Then r²SCAN relaxed it for up to about eight steps at one k-point, with the channel's inner planes held, and lined up the two sides by the potentials at their atoms. The insulator's edges are medians over 6 cells of the glass alone, which PET-MAD quenched and r²SCAN relaxed. They are from PBE0 with 1/ε∞ of exact exchange, in one snapshot of PET-MAD's zero-point and 300 K vibrations. The channel's edges are HSE06's at r²SCAN's lattice, with the valence edge raised as spin–orbit coupling raises r²SCAN's. The code is our DFT code, but for the channel's lattice and spin–orbit shift and the glass's ε∞, which are VASP's.", "check_against_measurements": {"summary": "This method failed its check, against internal photoemission from one group on 12 channels and photoemission from seven groups on silicon. Between channels, a change in the insulator's conduction edge over the channel's valence edge was 0.68 eV off (root mean square), where 0.5 was allowed and predicting no change gives 0.70. A change of insulator was 0.69 eV off for electrons, against 0.64, and 0.87 for holes, against 0.92. Without silica, both were about twice as far off as predicting no change. Against internal photoemission, the conduction edges of insulators other than silica lay 0.5 eV too low on silicon, on average, and 0.5 eV too high on germanium. Barriers for holes were 0.7 eV too high on average, and Al₂O₃'s and HfO₂'s on silicon 0.9 to 2.3 eV too high. Nine of the alloy channels weren't compared, SiGe among them. The channel's gap, which the barrier for electrons subtracts, is unchecked, as are the density, the permittivity and the bonds.", "properties": {}}, "caveats": ["The potential feels no long-range field, and it sets where the ions near the interface end up, and so the interface's dipole. Melting eight pairs again in r²SCAN moved their mean barriers by up to 0.7 eV, and the standard errors leave that out.", "A stack has a gap if r²SCAN gives it over 0.3 eV at its one k-point. The others are averaged in, and the mean is unsound if they are the majority.", "By our own rule, a cell is partly crystallised if its cations' strongest Bragg peak is over half a perfect crystal's. Glassy ones have 0.15 to 0.4 of it, and some lie between.", "The hybrid's gaps of these glasses can miss those of real films by about 2 eV either way. Silica's is 9.9 eV against a measured 8.9 (Afanas'ev and Stesmans, 2000)."], "this_stack": {"electron_barrier_ev": 0.875, "hole_barrier_ev": 2.107, "r2scan_gap_at_one_k_point_ev": 1.94}, "mean_of_all_stacks": {"electron_barrier_ev": 0.636, "hole_barrier_ev": 2.348, "percent_with_a_gap": 100.0}, "partly_crystallised": false, "strongest_bragg_peak_of_the_cations": 0.192, "mean_atom_of_the_channel_faces": {"bonds_to_insulator_anions": 2.0, "bonds_to_insulator_cations": 0.062, "bonds_along_the_face": 0.0, "share_with_under_four_bonds": 0.125}, "largest_force_left_ev_angstrom": 0.114, "quench_ps": 13.8, "structure_from_learned_potential": {"lattice_angstrom": [[11.347, 0.0, 0.0], [0.0, 11.347, 0.0], [0.0, 0.0, 30.128]], "sites_fractional": [["Al", 0.9948, 0.0185, 0.4741], ["Ga", 0.2109, 0.2114, 0.4772], ["Al", 0.9935, 0.4676, 0.4791], ["Ga", 0.286, 0.7704, 0.4744], ["Al", 0.4776, 0.998, 0.4753], ["Ga", 0.781, 0.254, 0.4715], ["Al", 0.5127, 0.5256, 0.4669], ["Ga", 0.7255, 0.7275, 0.4661], ["As", 0.1244, 0.3675, 0.4266], ["As", 0.3601, 0.1195, 0.425], ["As", 0.1222, 0.8723, 0.4314], ["As", 0.3747, 0.6312, 0.4205], ["As", 0.6274, 0.3696, 0.4283], ["As", 0.8764, 0.1222, 0.4205], ["As", 0.6218, 0.8845, 0.4256], ["As", 0.8807, 0.615, 0.4295], ["Al", 0.0032, 0.2525, 0.376], ["Ga", 0.2421, 0.9941, 0.3781], ["Al", 0.0014, 0.7476, 0.3805], ["Ga", 0.2466, 0.4976, 0.3779], ["Al", 0.4953, 0.246, 0.3796], ["Ga", 0.7464, 0.9972, 0.3757], ["Al", 0.5028, 0.7562, 0.3762], ["Ga", 0.7514, 0.497, 0.3786], ["As", 0.1246, 0.125, 0.3296], ["As", 0.3754, 0.375, 0.3296], ["As", 0.1246, 0.625, 0.3296], ["As", 0.3754, 0.875, 0.3296], ["As", 0.6246, 0.125, 0.3296], ["As", 0.8754, 0.375, 0.3296], ["As", 0.6246, 0.625, 0.3296], ["As", 0.8754, 0.875, 0.3296], ["Al", 0.0, 0.0, 0.2825], ["Ga", 0.25, 0.25, 0.2825], ["Al", 0.0, 0.5, 0.2825], ["Ga", 0.25, 0.75, 0.2825], ["Al", 0.5, 0.0, 0.2825], ["Ga", 0.75, 0.25, 0.2825], ["Al", 0.5, 0.5, 0.2825], ["Ga", 0.75, 0.75, 0.2825], ["As", 0.1246, 0.375, 0.2354], ["As", 0.3754, 0.125, 0.2354], ["As", 0.1246, 0.875, 0.2354], ["As", 0.3754, 0.625, 0.2354], ["As", 0.6246, 0.375, 0.2354], ["As", 0.8754, 0.125, 0.2354], ["As", 0.6246, 0.875, 0.2354], ["As", 0.8754, 0.625, 0.2354], ["Al", 0.0, 0.25, 0.1883], ["Ga", 0.25, 0.0, 0.1883], ["Al", 0.0, 0.75, 0.1883], ["Ga", 0.25, 0.5, 0.1883], ["Al", 0.5, 0.25, 0.1883], ["Ga", 0.75, 0.0, 0.1883], ["Al", 0.5, 0.75, 0.1883], ["Ga", 0.75, 0.5, 0.1883], ["As", 0.1246, 0.125, 0.1412], ["As", 0.3754, 0.375, 0.1412], ["As", 0.1246, 0.625, 0.1412], ["As", 0.3754, 0.875, 0.1412], ["As", 0.6246, 0.125, 0.1412], ["As", 0.8754, 0.375, 0.1412], ["As", 0.6246, 0.625, 0.1412], ["As", 0.8754, 0.875, 0.1412], ["Al", 0.0081, 0.9969, 0.0909], ["Ga", 0.2462, 0.2513, 0.0924], ["Al", 0.0053, 0.4947, 0.0924], ["Ga", 0.2483, 0.7477, 0.0941], ["Al", 0.5001, 0.0043, 0.0953], ["Ga", 0.7529, 0.2534, 0.0901], ["Al", 0.5047, 0.4983, 0.093], ["Ga", 0.7504, 0.7499, 0.0991], ["As", 0.1181, 0.3645, 0.0413], ["As", 0.3853, 0.1305, 0.0458], ["As", 0.134, 0.868, 0.0407], ["As", 0.3795, 0.6304, 0.0483], ["As", 0.6256, 0.3772, 0.0412], ["As", 0.8889, 0.1203, 0.0401], ["As", 0.627, 0.8703, 0.053], ["As", 0.8732, 0.6345, 0.0525], ["Al", 0.0052, 0.1783, 0.9707], ["Ga", 0.3151, 0.9549, 0.0071], ["Al", 0.9833, 0.7475, 0.998], ["Ga", 0.2893, 0.4638, 0.0109], ["Al", 0.4808, 0.2573, 0.9854], ["Ga", 0.7707, 0.9631, 0.0066], ["Al", 0.5091, 0.7576, 0.0016], ["Ga", 0.7247, 0.5527, 0.0036], ["O", 0.5899, 0.6354, 0.9784], ["Zr", 0.2997, 0.4751, 0.6538], ["O", 0.1046, 0.6465, 0.7274], ["O", 0.816, 0.1442, 0.688], ["N", 0.9015, 0.0806, 0.6087], ["O", 0.8606, 0.1292, 0.8238], ["Zr", 0.8846, 0.2048, 0.7549], ["Zr", 0.3829, 0.4017, 0.8137], ["N", 0.2716, 0.3068, 0.6701], ["O", 0.9433, 0.0744, 0.9291], ["O", 0.5758, 0.3585, 0.8238], ["O", 0.4208, 0.1562, 0.5869], ["O", 0.3042, 0.0097, 0.8219], ["O", 0.0393, 0.0644, 0.6788], ["Zr", 0.2755, 0.2895, 0.9214], ["O", 0.5216, 0.6887, 0.8894], ["Zr", 0.0646, 0.6894, 0.6619], ["Zr", 0.5513, 0.8594, 0.7282], ["O", 0.8157, 0.4946, 0.9556], ["O", 0.3795, 0.4658, 0.8776], ["O", 0.0664, 0.7513, 0.8059], ["Zr", 0.154, 0.8927, 0.841], ["Zr", 0.2614, 0.7786, 0.5889], ["O", 0.6175, 0.2, 0.9623], ["N", 0.2172, 0.5007, 0.8106], ["O", 0.4078, 0.1613, 0.9412], ["N", 0.5974, 0.8784, 0.7963], ["O", 0.3483, 0.2637, 0.7732], ["O", 0.6569, 0.1002, 0.6176], ["O", 0.8583, 0.5421, 0.5598], ["O", 0.2061, 0.613, 0.6158], ["N", 0.0331, 0.5723, 0.8728], ["O", 0.2223, 0.8943, 0.9007], ["O", 0.2804, 0.2649, 0.8546], ["Zr", 0.9619, 0.1817, 0.8741], ["O", 0.2764, 0.7326, 0.8418], ["Zr", 0.4984, 0.5913, 0.7204], ["O", 0.9359, 0.3435, 0.5992], ["O", 0.0498, 0.2705, 0.787], ["O", 0.805, 0.3496, 0.7976], ["Zr", 0.8749, 0.9674, 0.6738], ["O", 0.5402, 0.9662, 0.6721], ["Zr", 0.4702, 0.2744, 0.5346], ["O", 0.0949, 0.5035, 0.5216], ["Zr", 0.247, 0.6898, 0.7671], ["O", 0.9211, 0.0297, 0.7525], ["O", 0.2518, 0.6898, 0.5277], ["O", 0.2067, 0.8605, 0.7549], ["Zr", 0.0284, 0.5089, 0.587], ["O", 0.6165, 0.4242, 0.9173], ["O", 0.4953, 0.5249, 0.7827], ["O", 0.7291, 0.452, 0.6281], ["O", 0.8778, 0.6515, 0.6945], ["O", 0.8424, 0.8008, 0.7951], ["Zr", 0.8299, 0.4818, 0.6824], ["O", 0.474, 0.0403, 0.7469], ["O", 0.288, 0.2783, 0.528], ["Zr", 0.999, 0.4824, 0.9332], ["Zr", 0.7924, 0.3742, 0.562], ["Zr", 0.2023, 0.1651, 0.8032], ["O", 0.4185, 0.8639, 0.4983], ["O", 0.5183, 0.2299, 0.6904], ["Zr", 0.7803, 0.9723, 0.7897], ["O", 0.4823, 0.5054, 0.6619], ["O", 0.9904, 0.6952, 0.5989], ["Zr", 0.9711, 0.2099, 0.6458], ["Zr", 0.6363, 0.1111, 0.701], ["O", 0.0296, 0.6315, 0.9652], ["Zr", 0.9175, 0.6965, 0.849], ["Zr", 0.5023, 0.0086, 0.61], ["Zr", 0.5454, 0.7644, 0.5456], ["O", 0.8135, 0.8692, 0.6191], ["N", 0.3961, 0.4031, 0.592], ["O", 0.7503, 0.7795, 0.5246], ["Hf", 0.7647, 0.0412, 0.5675], ["N", 0.0999, 0.1129, 0.5033], ["Zr", 0.4882, 0.534, 0.9276], ["O", 0.7311, 0.9334, 0.7185], ["Zr", 0.0538, 0.0428, 0.5629], ["Zr", 0.6901, 0.2247, 0.8304], ["Zr", 0.4803, 0.0143, 0.8138], ["Zr", 0.6438, 0.782, 0.855], ["Zr", 0.8142, 0.723, 0.5812], ["O", 0.5906, 0.6432, 0.492], ["N", 0.3918, 0.3911, 0.9693], ["O", 0.3059, 0.0485, 0.6648], ["O", 0.554, 0.1287, 0.8607], ["Zr", 0.2723, 0.2476, 0.6052], ["O", 0.6106, 0.9336, 0.5609], ["O", 0.8857, 0.8577, 0.9779], ["O", 0.4205, 0.4419, 0.5013], ["O", 0.8751, 0.376, 0.4979], ["N", 0.4283, 0.8791, 0.9698], ["Zr", 0.0393, 0.445, 0.814], ["O", 0.1138, 0.1728, 0.6039], ["O", 0.7615, 0.1988, 0.5324], ["Hf", 0.8541, 0.9163, 0.913], ["O", 0.6139, 0.3853, 0.5537], ["O", 0.9987, 0.8441, 0.6967], ["O", 0.4358, 0.6208, 0.5674], ["O", 0.7938, 0.7502, 0.8959], ["O", 0.699, 0.9778, 0.9492], ["O", 0.2, 0.8145, 0.655], ["O", 0.9892, 0.8568, 0.8746], ["O", 0.0122, 0.5119, 0.6544], ["O", 0.499, 0.9162, 0.8788], ["O", 0.2091, 0.0982, 0.7421], ["O", 0.3144, 0.5636, 0.7142], ["Zr", 0.7425, 0.3263, 0.9452], ["O", 0.6915, 0.496, 0.728], ["O", 0.1799, 0.407, 0.593], ["Zr", 0.9508, 0.7238, 0.7505], ["O", 0.5184, 0.1243, 0.5057], ["O", 0.1447, 0.1961, 0.9457], ["Zr", 0.292, 0.4989, 0.5444], ["O", 0.6447, 0.6718, 0.5929], ["N", 0.6945, 0.1392, 0.7686], ["O", 0.3227, 0.6442, 0.9293], ["O", 0.1604, 0.9082, 0.5706], ["O", 0.0069, 0.3495, 0.8705], ["O", 0.7167, 0.6264, 0.8306], ["Zr", 0.3702, 0.8059, 0.9076], ["Hf", 0.2237, 0.5748, 0.8762], ["Hf", 0.175, 0.9583, 0.6989], ["O", 0.9301, 0.3048, 0.9523], ["O", 0.9089, 0.9827, 0.5237], ["O", 0.6069, 0.7141, 0.7003], ["O", 0.7445, 0.9495, 0.8603], ["O", 0.9239, 0.5688, 0.7894], ["O", 0.4156, 0.7449, 0.7474], ["Zr", 0.3547, 0.1801, 0.7091], ["O", 0.7806, 0.242, 0.8893], ["O", 0.9133, 0.3328, 0.7033], ["Zr", 0.5458, 0.0523, 0.9242], ["Zr", 0.6842, 0.4846, 0.7943], ["Zr", 0.5527, 0.5059, 0.601], ["O", 0.089, 0.0722, 0.8439], ["O", 0.4236, 0.8462, 0.5933], ["O", 0.1762, 0.4445, 0.9257]]}, "structure_after_r2scan": {"lattice_angstrom": [[11.347, 0.0, 0.0], [0.0, 11.347, 0.0], [0.0, 0.0, 30.128]], "sites_fractional": [["Al", 0.9912, 0.02, 0.4729], ["Ga", 0.2082, 0.2152, 0.4765], ["Al", 0.9898, 0.469, 0.4782], ["Ga", 0.2833, 0.7706, 0.4732], ["Al", 0.476, 0.9993, 0.4748], ["Ga", 0.7758, 0.254, 0.4711], ["Al", 0.5104, 0.5263, 0.4662], ["Ga", 0.7228, 0.7287, 0.4652], ["As", 0.1225, 0.3694, 0.4261], ["As", 0.3572, 0.1204, 0.4249], ["As", 0.1202, 0.8729, 0.4311], ["As", 0.3725, 0.632, 0.4198], ["As", 0.626, 0.3706, 0.4277], ["As", 0.8725, 0.1238, 0.4199], ["As", 0.6207, 0.8856, 0.4253], ["As", 0.8785, 0.6168, 0.4292], ["Al", 0.0022, 0.2519, 0.376], ["Ga", 0.2412, 0.9939, 0.3777], ["Al", 0.0005, 0.7476, 0.38], ["Ga", 0.2458, 0.4971, 0.3774], ["Al", 0.4941, 0.2455, 0.3796], ["Ga", 0.7458, 0.9973, 0.3753], ["Al", 0.5022, 0.756, 0.376], ["Ga", 0.7512, 0.4969, 0.3783], ["As", 0.1246, 0.125, 0.3296], ["As", 0.3754, 0.375, 0.3296], ["As", 0.1246, 0.625, 0.3296], ["As", 0.3754, 0.875, 0.3296], ["As", 0.6246, 0.125, 0.3296], ["As", 0.8754, 0.375, 0.3296], ["As", 0.6246, 0.625, 0.3296], ["As", 0.8754, 0.875, 0.3296], ["Al", 0.0, 0.0, 0.2825], ["Ga", 0.25, 0.25, 0.2825], ["Al", 0.0, 0.5, 0.2825], ["Ga", 0.25, 0.75, 0.2825], ["Al", 0.5, 0.0, 0.2825], ["Ga", 0.75, 0.25, 0.2825], ["Al", 0.5, 0.5, 0.2825], ["Ga", 0.75, 0.75, 0.2825], ["As", 0.1246, 0.375, 0.2354], ["As", 0.3754, 0.125, 0.2354], ["As", 0.1246, 0.875, 0.2354], ["As", 0.3754, 0.625, 0.2354], ["As", 0.6246, 0.375, 0.2354], ["As", 0.8754, 0.125, 0.2354], ["As", 0.6246, 0.875, 0.2354], ["As", 0.8754, 0.625, 0.2354], ["Al", 0.0, 0.25, 0.1883], ["Ga", 0.25, 0.0, 0.1883], ["Al", 0.0, 0.75, 0.1883], ["Ga", 0.25, 0.5, 0.1883], ["Al", 0.5, 0.25, 0.1883], ["Ga", 0.75, 0.0, 0.1883], ["Al", 0.5, 0.75, 0.1883], ["Ga", 0.75, 0.5, 0.1883], ["As", 0.1246, 0.125, 0.1412], ["As", 0.3754, 0.375, 0.1412], ["As", 0.1246, 0.625, 0.1412], ["As", 0.3754, 0.875, 0.1412], ["As", 0.6246, 0.125, 0.1412], ["As", 0.8754, 0.375, 0.1412], ["As", 0.6246, 0.625, 0.1412], ["As", 0.8754, 0.875, 0.1412], ["Al", 0.0076, 0.9966, 0.0906], ["Ga", 0.246, 0.251, 0.0922], ["Al", 0.0056, 0.4938, 0.0919], ["Ga", 0.2477, 0.7481, 0.0941], ["Al", 0.5002, 0.0041, 0.0948], ["Ga", 0.7524, 0.2532, 0.0897], ["Al", 0.5036, 0.499, 0.093], ["Ga", 0.7514, 0.7489, 0.0988], ["As", 0.1163, 0.3621, 0.0405], ["As", 0.3843, 0.1308, 0.0448], ["As", 0.1322, 0.8668, 0.0402], ["As", 0.377, 0.6296, 0.0478], ["As", 0.6227, 0.3771, 0.0408], ["As", 0.8875, 0.1207, 0.0396], ["As", 0.6262, 0.8684, 0.0528], ["As", 0.8725, 0.6322, 0.0514], ["Al", 0.001, 0.1789, 0.9699], ["Ga", 0.3128, 0.9558, 0.0059], ["Al", 0.9815, 0.7468, 0.997], ["Ga", 0.2852, 0.4645, 0.0094], ["Al", 0.4779, 0.2575, 0.9845], ["Ga", 0.7681, 0.964, 0.0067], ["Al", 0.5074, 0.7564, 0.0016], ["Ga", 0.7222, 0.552, 0.0025], ["O", 0.5859, 0.6338, 0.9775], ["Zr", 0.2952, 0.4813, 0.6521], ["O", 0.1005, 0.6523, 0.7251], ["O", 0.8102, 0.151, 0.6863], ["N", 0.8956, 0.0873, 0.6075], ["O", 0.8554, 0.1338, 0.8223], ["Zr", 0.8779, 0.2096, 0.7534], ["Zr", 0.3776, 0.4038, 0.8132], ["N", 0.2686, 0.3134, 0.6703], ["O", 0.9368, 0.0765, 0.928], ["O", 0.5688, 0.3602, 0.8228], ["O", 0.42, 0.1609, 0.5863], ["O", 0.2941, 0.01, 0.821], ["O", 0.0325, 0.0726, 0.6776], ["Zr", 0.2709, 0.289, 0.9207], ["O", 0.5179, 0.6904, 0.8891], ["Zr", 0.058, 0.6961, 0.66], ["Zr", 0.547, 0.864, 0.7274], ["O", 0.812, 0.494, 0.9545], ["O", 0.3763, 0.469, 0.8765], ["O", 0.0675, 0.7643, 0.8038], ["Zr", 0.1501, 0.8984, 0.8458], ["Zr", 0.2525, 0.7838, 0.5854], ["O", 0.6143, 0.2001, 0.9618], ["N", 0.2129, 0.5046, 0.8098], ["O", 0.4056, 0.1614, 0.9398], ["N", 0.5949, 0.8848, 0.7956], ["O", 0.3404, 0.2666, 0.7723], ["O", 0.6523, 0.0955, 0.6187], ["O", 0.8557, 0.546, 0.5573], ["O", 0.2002, 0.6185, 0.6147], ["N", 0.031, 0.5773, 0.8704], ["O", 0.2204, 0.8991, 0.9046], ["O", 0.2745, 0.267, 0.8535], ["Zr", 0.9551, 0.1866, 0.8736], ["O", 0.2705, 0.738, 0.8439], ["Zr", 0.4944, 0.5968, 0.7191], ["O", 0.9325, 0.3479, 0.597], ["O", 0.0444, 0.274, 0.786], ["O", 0.7983, 0.356, 0.7966], ["Zr", 0.8696, 0.9747, 0.6718], ["O", 0.5266, 0.9696, 0.6718], ["Zr", 0.4667, 0.2766, 0.5341], ["O", 0.0923, 0.5012, 0.5209], ["Zr", 0.2436, 0.6961, 0.7647], ["O", 0.9145, 0.0345, 0.7506], ["O", 0.2449, 0.6893, 0.5255], ["O", 0.2106, 0.8594, 0.7453], ["Zr", 0.0253, 0.5121, 0.5859], ["O", 0.6117, 0.4237, 0.9167], ["O", 0.4889, 0.5242, 0.7805], ["O", 0.7258, 0.4576, 0.6268], ["O", 0.8751, 0.6593, 0.6934], ["O", 0.8406, 0.8079, 0.7941], ["Zr", 0.8249, 0.4892, 0.6815], ["O", 0.4675, 0.0444, 0.7469], ["O", 0.2838, 0.2812, 0.5277], ["Zr", 0.9939, 0.4832, 0.9312], ["Zr", 0.7889, 0.378, 0.56], ["Zr", 0.195, 0.1675, 0.8018], ["O", 0.416, 0.8639, 0.4969], ["O", 0.5139, 0.2333, 0.6897], ["Zr", 0.7754, 0.9784, 0.7893], ["O", 0.4765, 0.515, 0.6599], ["O", 0.9871, 0.699, 0.5968], ["Zr", 0.9652, 0.2174, 0.6444], ["Zr", 0.6316, 0.1138, 0.699], ["O", 0.0252, 0.6325, 0.9628], ["Zr", 0.9155, 0.7029, 0.8474], ["Zr", 0.4948, 0.0095, 0.6091], ["Zr", 0.5404, 0.7663, 0.5439], ["O", 0.8115, 0.8753, 0.6163], ["N", 0.3926, 0.4055, 0.5913], ["O", 0.748, 0.783, 0.5232], ["Hf", 0.7604, 0.0411, 0.5669], ["N", 0.094, 0.1181, 0.5012], ["Zr", 0.4841, 0.5339, 0.9277], ["O", 0.7241, 0.9405, 0.7163], ["Zr", 0.0497, 0.0506, 0.5609], ["Zr", 0.6845, 0.229, 0.8291], ["Zr", 0.4721, 0.0148, 0.8134], ["Zr", 0.6391, 0.7843, 0.8541], ["Zr", 0.8102, 0.7257, 0.5796], ["O", 0.5889, 0.6444, 0.4907], ["N", 0.3875, 0.3902, 0.9681], ["O", 0.2988, 0.0631, 0.6603], ["O", 0.5496, 0.1292, 0.8586], ["Zr", 0.2699, 0.2487, 0.6064], ["O", 0.6044, 0.9352, 0.56], ["O", 0.8823, 0.8572, 0.9775], ["O", 0.4165, 0.4417, 0.4997], ["O", 0.8713, 0.3769, 0.4964], ["N", 0.4278, 0.878, 0.9698], ["Zr", 0.0343, 0.4507, 0.8122], ["O", 0.1088, 0.179, 0.6025], ["O", 0.7567, 0.2008, 0.5322], ["Hf", 0.8483, 0.9175, 0.9134], ["O", 0.6098, 0.3888, 0.5524], ["O", 0.9937, 0.8516, 0.6945], ["O", 0.4332, 0.6218, 0.5642], ["O", 0.7896, 0.7518, 0.8942], ["O", 0.6947, 0.9785, 0.949], ["O", 0.1883, 0.8258, 0.6496], ["O", 0.9861, 0.8588, 0.8758], ["O", 0.005, 0.5174, 0.6529], ["O", 0.4925, 0.9179, 0.8778], ["O", 0.2052, 0.0999, 0.7405], ["O", 0.3103, 0.5738, 0.7124], ["Zr", 0.7382, 0.3262, 0.9444], ["O", 0.685, 0.504, 0.7267], ["O", 0.1775, 0.4106, 0.5939], ["Zr", 0.9501, 0.7331, 0.7492], ["O", 0.5156, 0.1268, 0.5049], ["O", 0.1399, 0.196, 0.9445], ["Zr", 0.2876, 0.4982, 0.5428], ["O", 0.6407, 0.6753, 0.5913], ["N", 0.6916, 0.145, 0.7667], ["O", 0.3194, 0.6437, 0.9296], ["O", 0.1594, 0.9165, 0.565], ["O", 0.9964, 0.3557, 0.8686], ["O", 0.7093, 0.6316, 0.8278], ["Zr", 0.368, 0.8054, 0.9084], ["Hf", 0.2204, 0.5776, 0.8753], ["Hf", 0.1701, 0.9666, 0.6945], ["O", 0.9265, 0.3045, 0.9501], ["O", 0.9044, 0.9873, 0.5227], ["O", 0.6002, 0.7207, 0.6979], ["O", 0.7418, 0.9529, 0.8599], ["O", 0.9231, 0.5786, 0.7879], ["O", 0.417, 0.7472, 0.7493], ["Zr", 0.3507, 0.1856, 0.7091], ["O", 0.7738, 0.2417, 0.8882], ["O", 0.9074, 0.3395, 0.7018], ["Zr", 0.5435, 0.0535, 0.9231], ["Zr", 0.6749, 0.4883, 0.7929], ["Zr", 0.5489, 0.5101, 0.5995], ["O", 0.0827, 0.0769, 0.8442], ["O", 0.4157, 0.848, 0.5915], ["O", 0.1709, 0.4443, 0.924]]}, "definitions": "The barrier for holes is the channel's valence edge less the insulator's, and that for electrons is the insulator's conduction edge less the channel's. By our own rule, the glass's valence edge passes over one filled level for every 20 anions, which in oxides usually puts it 0.2 to 0.7 eV under the highest, and with nitrogen can put it further. Its conduction edge passes over up to as many empty levels that are spread over fewer than ten atoms.", "run_times": ["r²SCAN and HSE06 on the channel's crystal in our DFT code (8 atoms): 41 s on 16 vCPUs (AMD EPYC).", "melt, quench and vibrations of the glass with PET-MAD, 6 runs (99 atoms): 1,771 to 2,598 s each on 4 vCPUs (AMD EPYC).", "r²SCAN relaxation of the glass in our DFT code, 6 runs (99 atoms): 144 to 706 s each on 16 vCPUs (AMD EPYC, Intel Xeon).", "levels of the glass in our DFT code, once with HSE06 and twice with dielectric-dependent PBE0, 6 runs (99 atoms): 232 to 446 s each on 16 vCPUs (AMD EPYC, Intel Xeon).", "melt and quench of the insulator on the channel with PET-MAD, 10 runs (227 atoms): 997 to 1,255 s each on 16 vCPUs (AMD EPYC).", "r²SCAN relaxation of the stack in our DFT code, 10 runs (227 atoms): 171 to 513 s each on 16 vCPUs (AMD EPYC, Intel Xeon)."]}